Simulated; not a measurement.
{"material": "amorphous Pr₀.₆La₀.₄O₁.₀₉N₀.₂₇ on 4H-SiC", "family": "amorphous insulators on GaN and silicon carbide", "design": {"channel": "4H-SiC", "host": "Pr", "guest": "La", "share": 0.4, "nitrogen": 0.2}, "what": "one periodic stack of amorphous Pr₀.₆La₀.₄O₁.₀₉N₀.₂₇ and 4H-SiC(0001), with two interfaces", "formula": "La15Pr22C120H24N13O48Si120", "method": "Quenched from the melt with the learned potential PET-MAD, and partly relaxed in r²SCAN (our DFT code) with the channel's inner planes held. The barriers use this stack's line-up, HSE06 edges for the channel, and dielectric-dependent PBE0 edges for the vibrating glass. The channel is two mirrored halves, whose backs are capped with hydrogen and face each other across a gap.", "check_against_measurements": {"summary": "Barriers for holes were compared with 18 photoemission values from three groups, mostly of simple oxides on GaN. A change of insulator within one group's values was 0.63 eV off, against 1.03 eV for predicting no change, but among the metal oxides alone it was hardly better than predicting no change. Barriers for electrons failed the same check (1.6 eV off, no better than no change), and oxynitrides, the interface's own dipole and the other properties are unchecked.", "properties": {"barrier for holes": {"bar": "missed, with an error in a change of 0.63 eV, where 0.5 was allowed and predicting no change gives 1.03", "least_change_taken_as_resolved": "0.65 eV"}}, "failed": {"barrier for electrons": "an error in a change of 1.63 eV, against a bar of 0.50 and 1.60 for predicting no change"}}, "known_limit": "Against 12 measured cases on GaN and SiC, ten of this method's conduction edges were within about 0.8 eV, as often high as low. MgO's was about 3 eV too low, and that of an oxide of Al and Ti 1.5 eV too high. So a change in the barrier for electrons between insulators was no better than predicting none. Where our DFT code holds a lanthanide's 4f shell in the core, it uses pslibrary's PAW files with an added f projector. That projector was set by agreement with VASP, so a repeat in VASP isn't wholly independent.", "caveats": ["The learned potential treated Pr as La. DFT has Pr with its 4f shell in the core, so the edges leave out any 4f levels.", "By our own rule, a cell is partly crystallised if its cations' strongest Bragg peak is over half a perfect crystal's. Glassy ones have 0.15 to 0.4 of it, and some lie between.", "The hybrid's gaps of these glasses can miss those of real films by about 2 eV either way. Silica's is 9.9 eV against a measured 8.9 (Afanas'ev and Stesmans, 2000), and MgO's barriers on GaN are 2.3 eV for holes and 0.1 for electrons, against a measured 1.2 and 2.8 (Supardan and colleagues, 2019)."], "quench_ps": 13.8, "partly_crystallised": false, "strongest_bragg_peak_of_the_cations": 0.291, "barriers_ev": {"electrons": -0.228, "holes": 0.406}, "r2scan_gap_at_one_k_point_ev": 1.609, "largest_force_left_ev_angstrom": 0.134, "structure_from_learned_potential": {"lattice_angstrom": [[9.228, 5.328, 0.0], [-9.228, 5.328, 0.0], [0.0, 0.0, 48.496]], "sites_fractional": [["Si", 0.9946, 0.4988, 0.5666], ["Si", 0.1688, 0.8312, 0.5674], ["Si", 0.9992, 0.006, 0.5654], ["Si", 0.1641, 0.3401, 0.5689], ["Si", 0.3447, 0.6715, 0.5657], ["Si", 0.3323, 0.1649, 0.567], ["Si", 0.5001, 0.5001, 0.5658], ["Si", 0.6664, 0.8371, 0.5608], ["Si", 0.5, 0.9989, 0.5642], ["Si", 0.6632, 0.3318, 0.565], ["Si", 0.8332, 0.673, 0.5671], ["Si", 0.826, 0.1655, 0.5636], ["C", 0.1678, 0.6648, 0.5537], ["C", 0.3314, 0.9988, 0.5528], ["C", 0.1678, 0.1719, 0.5538], ["C", 0.334, 0.5, 0.5528], ["C", 0.5011, 0.8368, 0.5499], ["C", 0.4972, 0.3324, 0.5527], ["C", 0.6664, 0.667, 0.5521], ["C", 0.8343, 0.0029, 0.5507], ["C", 0.6627, 0.1675, 0.5508], ["C", 0.8308, 0.5035, 0.5532], ["C", 0.0017, 0.8364, 0.5537], ["C", 0.9967, 0.334, 0.5528], ["Si", 0.1668, 0.6662, 0.5142], ["Si", 0.3324, 0.9996, 0.5137], ["Si", 0.1674, 0.1683, 0.5142], ["Si", 0.3328, 0.4992, 0.5139], ["Si", 0.5, 0.8337, 0.5121], ["Si", 0.4989, 0.3328, 0.5136], ["Si", 0.6666, 0.6666, 0.5131], ["Si", 0.8336, 0.0004, 0.5124], ["Si", 0.6658, 0.167, 0.5127], ["Si", 0.8331, 0.5009, 0.5138], ["Si", 0.0006, 0.8337, 0.514], ["Si", 0.0002, 0.3341, 0.5138], ["C", 0.1667, 0.5, 0.5003], ["C", 0.3333, 0.8333, 0.5003], ["C", 0.1667, 1.0, 0.5003], ["C", 0.3333, 0.3333, 0.5003], ["C", 0.5, 0.6667, 0.5003], ["C", 0.5, 0.1667, 0.5003], ["C", 0.6667, 0.5, 0.5003], ["C", 0.8333, 0.8333, 0.5003], ["C", 0.6667, 1.0, 0.5003], ["C", 0.8333, 0.3333, 0.5003], ["C", 0.0, 0.6667, 0.5003], ["C", 0.0, 0.1667, 0.5003], ["Si", 0.1667, 0.5, 0.4612], ["Si", 0.3333, 0.8333, 0.4612], ["Si", 0.1667, 1.0, 0.4612], ["Si", 0.3333, 0.3333, 0.4612], ["Si", 0.5, 0.6667, 0.4612], ["Si", 0.5, 0.1667, 0.4612], ["Si", 0.6667, 0.5, 0.4612], ["Si", 0.8333, 0.8333, 0.4612], ["Si", 0.6667, 1.0, 0.4612], ["Si", 0.8333, 0.3333, 0.4612], ["Si", 0.0, 0.6667, 0.4612], ["Si", 0.0, 0.1667, 0.4612], ["C", 0.1667, 0.6667, 0.4482], ["C", 0.3333, 0.0, 0.4482], ["C", 0.1667, 0.1667, 0.4482], ["C", 0.3333, 0.5, 0.4482], ["C", 0.5, 0.8333, 0.4482], ["C", 0.5, 0.3333, 0.4482], ["C", 0.6667, 0.6667, 0.4482], ["C", 0.8333, 0.0, 0.4482], ["C", 0.6667, 0.1667, 0.4482], ["C", 0.8333, 0.5, 0.4482], ["C", 0.0, 0.8333, 0.4482], ["C", 0.0, 0.3333, 0.4482], ["Si", 0.1667, 0.6667, 0.4093], ["Si", 0.3333, 0.0, 0.4093], ["Si", 0.1667, 0.1667, 0.4093], ["Si", 0.3333, 0.5, 0.4093], ["Si", 0.5, 0.8333, 0.4093], ["Si", 0.5, 0.3333, 0.4093], ["Si", 0.6667, 0.6667, 0.4093], ["Si", 0.8333, 0.0, 0.4093], ["Si", 0.6667, 0.1667, 0.4093], ["Si", 0.8333, 0.5, 0.4093], ["Si", 0.0, 0.8333, 0.4093], ["Si", 0.0, 0.3333, 0.4093], ["C", 1.0, 0.5, 0.3965], ["C", 0.1667, 0.8333, 0.3965], ["C", 0.0, 0.0, 0.3965], ["C", 0.1667, 0.3333, 0.3965], ["C", 0.3333, 0.6667, 0.3965], ["C", 0.3333, 0.1667, 0.3965], ["C", 0.5, 0.5, 0.3965], ["C", 0.6667, 0.8333, 0.3965], ["C", 0.5, 1.0, 0.3965], ["C", 0.6667, 0.3333, 0.3965], ["C", 0.8333, 0.6667, 0.3965], ["C", 0.8333, 0.1667, 0.3965], ["Si", 1.0, 0.5, 0.3574], ["Si", 0.1667, 0.8333, 0.3574], ["Si", 0.0, 0.0, 0.3574], ["Si", 0.1667, 0.3333, 0.3574], ["Si", 0.3333, 0.6667, 0.3574], ["Si", 0.3333, 0.1667, 0.3574], ["Si", 0.5, 0.5, 0.3574], ["Si", 0.6667, 0.8333, 0.3574], ["Si", 0.5, 1.0, 0.3574], ["Si", 0.6667, 0.3333, 0.3574], ["Si", 0.8333, 0.6667, 0.3574], ["Si", 0.8333, 0.1667, 0.3574], ["C", 0.1667, 0.6667, 0.3444], ["C", 0.3333, 0.0, 0.3444], ["C", 0.1667, 0.1667, 0.3444], ["C", 0.3333, 0.5, 0.3444], ["C", 0.5, 0.8333, 0.3444], ["C", 0.5, 0.3333, 0.3444], ["C", 0.6667, 0.6667, 0.3444], ["C", 0.8333, 0.0, 0.3444], ["C", 0.6667, 0.1667, 0.3444], ["C", 0.8333, 0.5, 0.3444], ["C", 0.0, 0.8333, 0.3444], ["C", 0.0, 0.3333, 0.3444], ["H", 0.1667, 0.6667, 0.3223], ["H", 0.3333, 0.0, 0.3223], ["H", 0.1667, 0.1667, 0.3223], ["H", 0.3333, 0.5, 0.3223], ["H", 0.5, 0.8333, 0.3223], ["H", 0.5, 0.3333, 0.3223], ["H", 0.6667, 0.6667, 0.3223], ["H", 0.8333, 0.0, 0.3223], ["H", 0.6667, 0.1667, 0.3223], ["H", 0.8333, 0.5, 0.3223], ["H", 0.0, 0.8333, 0.3223], ["H", 0.0, 0.3333, 0.3223], ["Si", 1.0, 0.504, 0.9987], ["Si", 0.1678, 0.8354, 0.9997], ["Si", 0.0023, 0.0002, 0.0002], ["Si", 0.1654, 0.3316, 0.9948], ["Si", 0.3285, 0.6684, 0.9989], ["Si", 0.3416, 0.1705, 0.999], ["Si", 0.4997, 0.5037, 0.9985], ["Si", 0.6603, 0.8354, 0.0007], ["Si", 0.5004, 0.0019, 0.0127], ["Si", 0.6706, 0.3329, 0.9999], ["Si", 0.8319, 0.6652, 0.9988], ["Si", 0.8296, 0.1592, 0.9992], ["C", 0.1655, 0.6685, 0.0127], ["C", 0.3324, 0.002, 0.0142], ["C", 0.1713, 0.1692, 0.0114], ["C", 0.3305, 0.5009, 0.011], ["C", 0.4947, 0.8309, 0.0147], ["C", 0.504, 0.3372, 0.0121], ["C", 0.6662, 0.6693, 0.0122], ["C", 0.8328, 0.9977, 0.0132], ["C", 0.6696, 0.168, 0.0144], ["C", 0.8333, 0.5007, 0.0127], ["C", 0.0001, 0.8319, 0.0124], ["C", 0.998, 0.332, 0.0105], ["Si", 0.1658, 0.6662, 0.0517], ["Si", 0.3314, 0.0004, 0.0533], ["Si", 0.1679, 0.1684, 0.051], ["Si", 0.3318, 0.4993, 0.0507], ["Si", 0.4988, 0.8309, 0.0535], ["Si", 0.5005, 0.3348, 0.0514], ["Si", 0.667, 0.667, 0.0515], ["Si", 0.834, 0.9998, 0.0519], ["Si", 0.669, 0.1687, 0.0534], ["Si", 0.8335, 0.5006, 0.0516], ["Si", 0.9995, 0.8324, 0.0516], ["Si", 0.0005, 0.3332, 0.0506], ["C", 0.1667, 0.5, 0.0648], ["C", 0.3333, 0.8333, 0.0648], ["C", 0.1667, 1.0, 0.0648], ["C", 0.3333, 0.3333, 0.0648], ["C", 0.5, 0.6667, 0.0648], ["C", 0.5, 0.1667, 0.0648], ["C", 0.6667, 0.5, 0.0648], ["C", 0.8333, 0.8333, 0.0648], ["C", 0.6667, 1.0, 0.0648], ["C", 0.8333, 0.3333, 0.0648], ["C", 0.0, 0.6667, 0.0648], ["C", 0.0, 0.1667, 0.0648], ["Si", 0.1667, 0.5, 0.1038], ["Si", 0.3333, 0.8333, 0.1038], ["Si", 0.1667, 1.0, 0.1038], ["Si", 0.3333, 0.3333, 0.1038], ["Si", 0.5, 0.6667, 0.1038], ["Si", 0.5, 0.1667, 0.1038], ["Si", 0.6667, 0.5, 0.1038], ["Si", 0.8333, 0.8333, 0.1038], ["Si", 0.6667, 1.0, 0.1038], ["Si", 0.8333, 0.3333, 0.1038], ["Si", 0.0, 0.6667, 0.1038], ["Si", 0.0, 0.1667, 0.1038], ["C", 0.1667, 0.6667, 0.1168], ["C", 0.3333, 0.0, 0.1168], ["C", 0.1667, 0.1667, 0.1168], ["C", 0.3333, 0.5, 0.1168], ["C", 0.5, 0.8333, 0.1168], ["C", 0.5, 0.3333, 0.1168], ["C", 0.6667, 0.6667, 0.1168], ["C", 0.8333, 0.0, 0.1168], ["C", 0.6667, 0.1667, 0.1168], ["C", 0.8333, 0.5, 0.1168], ["C", 0.0, 0.8333, 0.1168], ["C", 0.0, 0.3333, 0.1168], ["Si", 0.1667, 0.6667, 0.1558], ["Si", 0.3333, 0.0, 0.1558], ["Si", 0.1667, 0.1667, 0.1558], ["Si", 0.3333, 0.5, 0.1558], ["Si", 0.5, 0.8333, 0.1558], ["Si", 0.5, 0.3333, 0.1558], ["Si", 0.6667, 0.6667, 0.1558], ["Si", 0.8333, 0.0, 0.1558], ["Si", 0.6667, 0.1667, 0.1558], ["Si", 0.8333, 0.5, 0.1558], ["Si", 0.0, 0.8333, 0.1558], ["Si", 0.0, 0.3333, 0.1558], ["C", 1.0, 0.5, 0.1686], ["C", 0.1667, 0.8333, 0.1686], ["C", 0.0, 0.0, 0.1686], ["C", 0.1667, 0.3333, 0.1686], ["C", 0.3333, 0.6667, 0.1686], ["C", 0.3333, 0.1667, 0.1686], ["C", 0.5, 0.5, 0.1686], ["C", 0.6667, 0.8333, 0.1686], ["C", 0.5, 1.0, 0.1686], ["C", 0.6667, 0.3333, 0.1686], ["C", 0.8333, 0.6667, 0.1686], ["C", 0.8333, 0.1667, 0.1686], ["Si", 1.0, 0.5, 0.2077], ["Si", 0.1667, 0.8333, 0.2077], ["Si", 0.0, 0.0, 0.2077], ["Si", 0.1667, 0.3333, 0.2077], ["Si", 0.3333, 0.6667, 0.2077], ["Si", 0.3333, 0.1667, 0.2077], ["Si", 0.5, 0.5, 0.2077], ["Si", 0.6667, 0.8333, 0.2077], ["Si", 0.5, 1.0, 0.2077], ["Si", 0.6667, 0.3333, 0.2077], ["Si", 0.8333, 0.6667, 0.2077], ["Si", 0.8333, 0.1667, 0.2077], ["C", 0.1667, 0.6667, 0.2207], ["C", 0.3333, 0.0, 0.2207], ["C", 0.1667, 0.1667, 0.2207], ["C", 0.3333, 0.5, 0.2207], ["C", 0.5, 0.8333, 0.2207], ["C", 0.5, 0.3333, 0.2207], ["C", 0.6667, 0.6667, 0.2207], ["C", 0.8333, 0.0, 0.2207], ["C", 0.6667, 0.1667, 0.2207], ["C", 0.8333, 0.5, 0.2207], ["C", 0.0, 0.8333, 0.2207], ["C", 0.0, 0.3333, 0.2207], ["H", 0.1667, 0.6667, 0.2427], ["H", 0.3333, 0.0, 0.2427], ["H", 0.1667, 0.1667, 0.2427], ["H", 0.3333, 0.5, 0.2427], ["H", 0.5, 0.8333, 0.2427], ["H", 0.5, 0.3333, 0.2427], ["H", 0.6667, 0.6667, 0.2427], ["H", 0.8333, 0.0, 0.2427], ["H", 0.6667, 0.1667, 0.2427], ["H", 0.8333, 0.5, 0.2427], ["H", 0.0, 0.8333, 0.2427], ["H", 0.0, 0.3333, 0.2427], ["La", 0.1257, 0.7156, 0.926], ["La", 0.9096, 0.1904, 0.7531], ["O", 0.4312, 0.2371, 0.7713], ["O", 0.0435, 0.7212, 0.881], ["O", 0.678, 0.6417, 0.9067], ["O", 0.787, 0.7593, 0.7094], ["O", 0.828, 0.6861, 0.6012], ["La", 0.698, 0.4213, 0.7611], ["O", 0.8263, 0.6603, 0.9649], ["O", 0.7567, 0.2452, 0.7762], ["O", 0.1131, 0.5059, 0.9106], ["O", 0.1968, 0.8592, 0.9665], ["O", 0.3212, 0.5976, 0.7884], ["N", 0.1458, 0.1195, 0.6621], ["N", 0.1182, 0.2577, 0.7812], ["O", 0.6567, 0.3221, 0.5986], ["O", 0.5034, 0.9896, 0.5974], ["N", 0.385, 0.5, 0.8446], ["Pr", 0.7291, 0.236, 0.6954], ["La", 0.174, 0.6973, 0.778], ["N", 0.3855, 0.9165, 0.9131], ["La", 0.8573, 0.7182, 0.8047], ["La", 0.5598, 0.0867, 0.8776], ["O", 0.9856, 0.9568, 0.9091], ["O", 0.9413, 0.6324, 0.7629], ["La", 0.5978, 0.7377, 0.6216], ["O", 0.335, 0.6961, 0.9653], ["Pr", 0.9103, 0.3227, 0.9363], ["O", 0.5178, 0.5099, 0.5996], ["O", 0.5561, 0.3723, 0.6572], ["N", 0.6329, 0.6009, 0.78], ["O", 0.3614, 0.3608, 0.7153], ["Pr", 0.5186, 0.7304, 0.8221], ["Pr", 0.5011, 0.4008, 0.865], ["Pr", 0.2357, 0.8656, 0.847], ["O", 0.4566, 0.6479, 0.7256], ["O", 0.9772, 0.268, 0.7077], ["O", 0.6302, 0.8444, 0.968], ["O", 0.3663, 0.1581, 0.9658], ["La", 0.2265, 0.4744, 0.699], ["La", 0.5256, 0.1332, 0.6302], ["O", 0.339, 0.1599, 0.6011], ["N", 0.1573, 0.3543, 0.6041], ["Pr", 0.189, 0.1342, 0.9338], ["Pr", 0.9141, 0.9983, 0.6923], ["La", 0.4643, 0.9686, 0.954], ["Pr", 0.9145, 0.4665, 0.865], ["Pr", 0.3772, 0.4385, 0.7647], ["O", 0.6404, 0.9365, 0.7853], ["Pr", 0.0447, 0.8967, 0.631], ["Pr", 0.3071, 0.1389, 0.6962], ["La", 0.4282, 0.8561, 0.7133], ["O", 0.002, 0.9957, 0.9668], ["Pr", 0.8463, 0.0636, 0.8148], ["N", 0.4722, 0.9292, 0.8349], ["La", 0.6229, 0.4276, 0.9329], ["O", 0.3864, 0.3494, 0.9117], ["O", 0.7795, 0.265, 0.6504], ["N", 0.7341, 0.3182, 0.9014], ["O", 0.9803, 0.4976, 0.6006], ["O", 0.1036, 0.982, 0.7211], ["Pr", 0.5109, 0.0578, 0.7898], ["O", 0.1141, 0.6196, 0.8265], ["Pr", 0.7982, 0.4931, 0.6321], ["N", 0.7834, 0.8506, 0.835], ["O", 0.81, 0.9188, 0.6499], ["O", 0.1861, 0.6653, 0.7116], ["La", 0.6809, 0.8023, 0.751], ["O", 0.9686, 0.6875, 0.6605], ["O", 0.9865, 0.0151, 0.5988], ["O", 0.1541, 0.8906, 0.803], ["O", 0.7676, 0.5526, 0.8465], ["O", 0.1694, 0.8226, 0.6013], ["O", 0.7997, 0.1443, 0.5964], ["O", 0.3576, 0.907, 0.755], ["Pr", 0.8544, 0.7764, 0.8746], ["O", 0.7995, 0.133, 0.9663], ["Pr", 0.3309, 0.5209, 0.9317], ["Pr", 0.5824, 0.5401, 0.6931], ["N", 0.7389, 0.4498, 0.7133], ["O", 0.5028, 0.5101, 0.965], ["N", 0.3729, 0.5644, 0.6588], ["Pr", 0.2017, 0.6073, 0.626], ["La", 0.3357, 0.3416, 0.6316], ["La", 0.1628, 0.054, 0.7693], ["O", 0.6824, 0.3145, 0.9669], ["O", 0.4767, 0.0585, 0.6842], ["O", 0.7073, 0.01, 0.7198], ["N", 0.1643, 0.3265, 0.9592], ["Pr", 0.9673, 0.6824, 0.7107], ["O", 0.0035, 0.5215, 0.9651], ["O", 0.9077, 0.9464, 0.7758], ["N", 0.3869, 0.6921, 0.5998], ["Pr", 0.1638, 0.4193, 0.8236], ["Pr", 0.7987, 0.8345, 0.9408], ["Pr", 0.9427, 0.1781, 0.6296], ["O", 0.4053, 0.1484, 0.8605], ["O", 0.9228, 0.2707, 0.8433]]}, "structure_after_r2scan": {"lattice_angstrom": [[9.228, 5.328, 0.0], [-9.228, 5.328, 0.0], [0.0, 0.0, 48.496]], "sites_fractional": [["Si", 0.9958, 0.4977, 0.5662], ["Si", 0.1697, 0.8305, 0.5671], ["Si", 0.0015, 0.0033, 0.5652], ["Si", 0.1638, 0.3371, 0.5689], ["Si", 0.3444, 0.6695, 0.5659], ["Si", 0.3342, 0.1642, 0.5665], ["Si", 0.4979, 0.4971, 0.5657], ["Si", 0.6675, 0.8362, 0.5563], ["Si", 0.4998, 0.9999, 0.5641], ["Si", 0.6652, 0.3326, 0.5648], ["Si", 0.8355, 0.671, 0.5674], ["Si", 0.8253, 0.1643, 0.5641], ["C", 0.1691, 0.6642, 0.5537], ["C", 0.3317, 0.9978, 0.5525], ["C", 0.1684, 0.1701, 0.5538], ["C", 0.3332, 0.4986, 0.5528], ["C", 0.5015, 0.8362, 0.5502], ["C", 0.4989, 0.3325, 0.5524], ["C", 0.667, 0.667, 0.553], ["C", 0.8354, 0.0018, 0.551], ["C", 0.6635, 0.1672, 0.5509], ["C", 0.8322, 0.5032, 0.553], ["C", 0.0021, 0.8345, 0.5536], ["C", 0.9965, 0.3318, 0.553], ["Si", 0.167, 0.6656, 0.5142], ["Si", 0.3325, 0.9998, 0.5136], ["Si", 0.1678, 0.1679, 0.5143], ["Si", 0.332, 0.4983, 0.514], ["Si", 0.4993, 0.8338, 0.5117], ["Si", 0.4987, 0.3324, 0.5136], ["Si", 0.6667, 0.6658, 0.5126], ["Si", 0.8345, 0.0011, 0.512], ["Si", 0.6659, 0.1674, 0.5128], ["Si", 0.8337, 0.501, 0.5138], ["Si", 0.0012, 0.8332, 0.5141], ["Si", 0.9998, 0.3336, 0.5139], ["C", 0.1667, 0.5, 0.5003], ["C", 0.3333, 0.8333, 0.5003], ["C", 0.1667, 1.0, 0.5003], ["C", 0.3333, 0.3333, 0.5003], ["C", 0.5, 0.6667, 0.5003], ["C", 0.5, 0.1667, 0.5003], ["C", 0.6667, 0.5, 0.5003], ["C", 0.8333, 0.8333, 0.5003], ["C", 0.6667, 1.0, 0.5003], ["C", 0.8333, 0.3333, 0.5003], ["C", 0.0, 0.6667, 0.5003], ["C", 0.0, 0.1667, 0.5003], ["Si", 0.1667, 0.5, 0.4612], ["Si", 0.3333, 0.8333, 0.4612], ["Si", 0.1667, 1.0, 0.4612], ["Si", 0.3333, 0.3333, 0.4612], ["Si", 0.5, 0.6667, 0.4612], ["Si", 0.5, 0.1667, 0.4612], ["Si", 0.6667, 0.5, 0.4612], ["Si", 0.8333, 0.8333, 0.4612], ["Si", 0.6667, 1.0, 0.4612], ["Si", 0.8333, 0.3333, 0.4612], ["Si", 0.0, 0.6667, 0.4612], ["Si", 0.0, 0.1667, 0.4612], ["C", 0.1667, 0.6667, 0.4482], ["C", 0.3333, 0.0, 0.4482], ["C", 0.1667, 0.1667, 0.4482], ["C", 0.3333, 0.5, 0.4482], ["C", 0.5, 0.8333, 0.4482], ["C", 0.5, 0.3333, 0.4482], ["C", 0.6667, 0.6667, 0.4482], ["C", 0.8333, 0.0, 0.4482], ["C", 0.6667, 0.1667, 0.4482], ["C", 0.8333, 0.5, 0.4482], ["C", 0.0, 0.8333, 0.4482], ["C", 0.0, 0.3333, 0.4482], ["Si", 0.1667, 0.6667, 0.4093], ["Si", 0.3333, 0.0, 0.4093], ["Si", 0.1667, 0.1667, 0.4093], ["Si", 0.3333, 0.5, 0.4093], ["Si", 0.5, 0.8333, 0.4093], ["Si", 0.5, 0.3333, 0.4093], ["Si", 0.6667, 0.6667, 0.4093], ["Si", 0.8333, 0.0, 0.4093], ["Si", 0.6667, 0.1667, 0.4093], ["Si", 0.8333, 0.5, 0.4093], ["Si", 0.0, 0.8333, 0.4093], ["Si", 0.0, 0.3333, 0.4093], ["C", 1.0, 0.5, 0.3965], ["C", 0.1667, 0.8333, 0.3965], ["C", 0.0, 0.0, 0.3965], ["C", 0.1667, 0.3333, 0.3965], ["C", 0.3333, 0.6667, 0.3965], ["C", 0.3333, 0.1667, 0.3965], ["C", 0.5, 0.5, 0.3965], ["C", 0.6667, 0.8333, 0.3965], ["C", 0.5, 1.0, 0.3965], ["C", 0.6667, 0.3333, 0.3965], ["C", 0.8333, 0.6667, 0.3965], ["C", 0.8333, 0.1667, 0.3965], ["Si", 1.0, 0.5, 0.3574], ["Si", 0.1667, 0.8333, 0.3574], ["Si", 0.0, 0.0, 0.3574], ["Si", 0.1667, 0.3333, 0.3574], ["Si", 0.3333, 0.6667, 0.3574], ["Si", 0.3333, 0.1667, 0.3574], ["Si", 0.5, 0.5, 0.3574], ["Si", 0.6667, 0.8333, 0.3574], ["Si", 0.5, 1.0, 0.3574], ["Si", 0.6667, 0.3333, 0.3574], ["Si", 0.8333, 0.6667, 0.3574], ["Si", 0.8333, 0.1667, 0.3574], ["C", 0.1667, 0.6667, 0.3444], ["C", 0.3333, 0.0, 0.3444], ["C", 0.1667, 0.1667, 0.3444], ["C", 0.3333, 0.5, 0.3444], ["C", 0.5, 0.8333, 0.3444], ["C", 0.5, 0.3333, 0.3444], ["C", 0.6667, 0.6667, 0.3444], ["C", 0.8333, 0.0, 0.3444], ["C", 0.6667, 0.1667, 0.3444], ["C", 0.8333, 0.5, 0.3444], ["C", 0.0, 0.8333, 0.3444], ["C", 0.0, 0.3333, 0.3444], ["H", 0.1667, 0.6667, 0.3223], ["H", 0.3333, 0.0, 0.3223], ["H", 0.1667, 0.1667, 0.3223], ["H", 0.3333, 0.5, 0.3223], ["H", 0.5, 0.8333, 0.3223], ["H", 0.5, 0.3333, 0.3223], ["H", 0.6667, 0.6667, 0.3223], ["H", 0.8333, 0.0, 0.3223], ["H", 0.6667, 0.1667, 0.3223], ["H", 0.8333, 0.5, 0.3223], ["H", 0.0, 0.8333, 0.3223], ["H", 0.0, 0.3333, 0.3223], ["Si", 0.0009, 0.5042, 0.9987], ["Si", 0.1682, 0.8346, 0.999], ["Si", 0.9989, 0.9965, 0.0001], ["Si", 0.1625, 0.3272, 0.9948], ["Si", 0.3283, 0.6653, 0.9984], ["Si", 0.3421, 0.1692, 0.9988], ["Si", 0.4999, 0.502, 0.9982], ["Si", 0.6617, 0.8338, 0.0006], ["Si", 0.5001, 0.0005, 0.0113], ["Si", 0.6717, 0.3321, 0.0005], ["Si", 0.8319, 0.662, 0.9993], ["Si", 0.8272, 0.1561, 0.9994], ["C", 0.1667, 0.6679, 0.0126], ["C", 0.3323, 0.0007, 0.014], ["C", 0.1696, 0.1658, 0.0111], ["C", 0.3299, 0.498, 0.0106], ["C", 0.4951, 0.8295, 0.0142], ["C", 0.5042, 0.3362, 0.0121], ["C", 0.666, 0.6674, 0.0122], ["C", 0.8323, 0.9964, 0.0135], ["C", 0.6686, 0.1663, 0.0148], ["C", 0.8345, 0.4993, 0.0132], ["C", 0.9999, 0.8302, 0.0124], ["C", 0.9971, 0.3306, 0.0103], ["Si", 0.166, 0.6662, 0.0514], ["Si", 0.3314, 1.0, 0.0531], ["Si", 0.1677, 0.1677, 0.0507], ["Si", 0.3315, 0.4988, 0.0505], ["Si", 0.4987, 0.8308, 0.0532], ["Si", 0.5006, 0.3347, 0.0513], ["Si", 0.667, 0.6668, 0.0513], ["Si", 0.8339, 0.9993, 0.0519], ["Si", 0.6685, 0.1681, 0.0534], ["Si", 0.8337, 0.5004, 0.0517], ["Si", 0.9996, 0.8319, 0.0514], ["Si", 0.0001, 0.3327, 0.0504], ["C", 0.1667, 0.5, 0.0648], ["C", 0.3333, 0.8333, 0.0648], ["C", 0.1667, 1.0, 0.0648], ["C", 0.3333, 0.3333, 0.0648], ["C", 0.5, 0.6667, 0.0648], ["C", 0.5, 0.1667, 0.0648], ["C", 0.6667, 0.5, 0.0648], ["C", 0.8333, 0.8333, 0.0648], ["C", 0.6667, 1.0, 0.0648], ["C", 0.8333, 0.3333, 0.0648], ["C", 0.0, 0.6667, 0.0648], ["C", 0.0, 0.1667, 0.0648], ["Si", 0.1667, 0.5, 0.1038], ["Si", 0.3333, 0.8333, 0.1038], ["Si", 0.1667, 1.0, 0.1038], ["Si", 0.3333, 0.3333, 0.1038], ["Si", 0.5, 0.6667, 0.1038], ["Si", 0.5, 0.1667, 0.1038], ["Si", 0.6667, 0.5, 0.1038], ["Si", 0.8333, 0.8333, 0.1038], ["Si", 0.6667, 1.0, 0.1038], ["Si", 0.8333, 0.3333, 0.1038], ["Si", 0.0, 0.6667, 0.1038], ["Si", 0.0, 0.1667, 0.1038], ["C", 0.1667, 0.6667, 0.1168], ["C", 0.3333, 0.0, 0.1168], ["C", 0.1667, 0.1667, 0.1168], ["C", 0.3333, 0.5, 0.1168], ["C", 0.5, 0.8333, 0.1168], ["C", 0.5, 0.3333, 0.1168], ["C", 0.6667, 0.6667, 0.1168], ["C", 0.8333, 0.0, 0.1168], ["C", 0.6667, 0.1667, 0.1168], ["C", 0.8333, 0.5, 0.1168], ["C", 0.0, 0.8333, 0.1168], ["C", 0.0, 0.3333, 0.1168], ["Si", 0.1667, 0.6667, 0.1558], ["Si", 0.3333, 0.0, 0.1558], ["Si", 0.1667, 0.1667, 0.1558], ["Si", 0.3333, 0.5, 0.1558], ["Si", 0.5, 0.8333, 0.1558], ["Si", 0.5, 0.3333, 0.1558], ["Si", 0.6667, 0.6667, 0.1558], ["Si", 0.8333, 0.0, 0.1558], ["Si", 0.6667, 0.1667, 0.1558], ["Si", 0.8333, 0.5, 0.1558], ["Si", 0.0, 0.8333, 0.1558], ["Si", 0.0, 0.3333, 0.1558], ["C", 1.0, 0.5, 0.1686], ["C", 0.1667, 0.8333, 0.1686], ["C", 0.0, 0.0, 0.1686], ["C", 0.1667, 0.3333, 0.1686], ["C", 0.3333, 0.6667, 0.1686], ["C", 0.3333, 0.1667, 0.1686], ["C", 0.5, 0.5, 0.1686], ["C", 0.6667, 0.8333, 0.1686], ["C", 0.5, 1.0, 0.1686], ["C", 0.6667, 0.3333, 0.1686], ["C", 0.8333, 0.6667, 0.1686], ["C", 0.8333, 0.1667, 0.1686], ["Si", 1.0, 0.5, 0.2077], ["Si", 0.1667, 0.8333, 0.2077], ["Si", 0.0, 0.0, 0.2077], ["Si", 0.1667, 0.3333, 0.2077], ["Si", 0.3333, 0.6667, 0.2077], ["Si", 0.3333, 0.1667, 0.2077], ["Si", 0.5, 0.5, 0.2077], ["Si", 0.6667, 0.8333, 0.2077], ["Si", 0.5, 1.0, 0.2077], ["Si", 0.6667, 0.3333, 0.2077], ["Si", 0.8333, 0.6667, 0.2077], ["Si", 0.8333, 0.1667, 0.2077], ["C", 0.1667, 0.6667, 0.2207], ["C", 0.3333, 0.0, 0.2207], ["C", 0.1667, 0.1667, 0.2207], ["C", 0.3333, 0.5, 0.2207], ["C", 0.5, 0.8333, 0.2207], ["C", 0.5, 0.3333, 0.2207], ["C", 0.6667, 0.6667, 0.2207], ["C", 0.8333, 0.0, 0.2207], ["C", 0.6667, 0.1667, 0.2207], ["C", 0.8333, 0.5, 0.2207], ["C", 0.0, 0.8333, 0.2207], ["C", 0.0, 0.3333, 0.2207], ["H", 0.1667, 0.6667, 0.2427], ["H", 0.3333, 0.0, 0.2427], ["H", 0.1667, 0.1667, 0.2427], ["H", 0.3333, 0.5, 0.2427], ["H", 0.5, 0.8333, 0.2427], ["H", 0.5, 0.3333, 0.2427], ["H", 0.6667, 0.6667, 0.2427], ["H", 0.8333, 0.0, 0.2427], ["H", 0.6667, 0.1667, 0.2427], ["H", 0.8333, 0.5, 0.2427], ["H", 0.0, 0.8333, 0.2427], ["H", 0.0, 0.3333, 0.2427], ["La", 0.1401, 0.7139, 0.9258], ["La", 0.9337, 0.1873, 0.7539], ["O", 0.4515, 0.2292, 0.7708], ["O", 0.0586, 0.7095, 0.8798], ["O", 0.6774, 0.6202, 0.9063], ["O", 0.8056, 0.7475, 0.709], ["O", 0.8302, 0.6797, 0.6016], ["La", 0.7153, 0.407, 0.7599], ["O", 0.8237, 0.6496, 0.9656], ["O", 0.7704, 0.2347, 0.7753], ["O", 0.1081, 0.492, 0.9095], ["O", 0.1966, 0.8593, 0.9658], ["O", 0.3507, 0.6024, 0.7881], ["N", 0.1614, 0.1081, 0.661], ["N", 0.1478, 0.265, 0.7808], ["O", 0.6631, 0.3256, 0.5984], ["O", 0.4991, 0.9868, 0.5972], ["N", 0.4024, 0.4941, 0.8436], ["Pr", 0.7494, 0.222, 0.6948], ["La", 0.199, 0.6917, 0.7747], ["N", 0.4015, 0.9042, 0.9128], ["La", 0.8697, 0.6762, 0.8073], ["La", 0.568, 0.0721, 0.8768], ["O", 0.9854, 0.9289, 0.9101], ["O", 0.9596, 0.6186, 0.7612], ["La", 0.5796, 0.7146, 0.6255], ["O", 0.3343, 0.6869, 0.9646], ["Pr", 0.9092, 0.3207, 0.9386], ["O", 0.5132, 0.5048, 0.5993], ["O", 0.5724, 0.388, 0.6545], ["N", 0.6585, 0.5894, 0.7793], ["O", 0.3754, 0.3465, 0.7156], ["Pr", 0.542, 0.7243, 0.8224], ["Pr", 0.5094, 0.3889, 0.8658], ["Pr", 0.2438, 0.8469, 0.8446], ["O", 0.4797, 0.6378, 0.7254], ["O", 0.9938, 0.2516, 0.706], ["O", 0.6335, 0.8393, 0.9676], ["O", 0.3683, 0.162, 0.9655], ["La", 0.2427, 0.4658, 0.7005], ["La", 0.5405, 0.1379, 0.6293], ["O", 0.3444, 0.1609, 0.6004], ["N", 0.1582, 0.3482, 0.6045], ["Pr", 0.18, 0.1199, 0.9354], ["Pr", 0.9313, 0.9876, 0.6932], ["La", 0.4828, 0.9616, 0.953], ["Pr", 0.9321, 0.4464, 0.8674], ["Pr", 0.4028, 0.4352, 0.7654], ["O", 0.6719, 0.9333, 0.7876], ["Pr", 0.0441, 0.8866, 0.6309], ["Pr", 0.3202, 0.1253, 0.6953], ["La", 0.4524, 0.8484, 0.7134], ["O", 0.9898, 0.9866, 0.9667], ["Pr", 0.8825, 0.0502, 0.8145], ["N", 0.482, 0.9091, 0.835], ["La", 0.6073, 0.405, 0.9339], ["O", 0.3776, 0.3314, 0.9114], ["O", 0.7974, 0.2654, 0.6497], ["N", 0.7406, 0.3042, 0.9018], ["O", 0.9836, 0.496, 0.6], ["O", 0.1246, 0.9583, 0.7197], ["Pr", 0.5339, 0.048, 0.791], ["O", 0.1148, 0.6067, 0.8237], ["Pr", 0.812, 0.4916, 0.6324], ["N", 0.8188, 0.8331, 0.8338], ["O", 0.8253, 0.9154, 0.6505], ["O", 0.2029, 0.6503, 0.7179], ["La", 0.7061, 0.7957, 0.7522], ["O", 0.0002, 0.6793, 0.6594], ["O", 0.9868, 0.0087, 0.5985], ["O", 0.183, 0.8872, 0.8007], ["O", 0.773, 0.524, 0.8479], ["O", 0.1694, 0.8207, 0.6009], ["O", 0.7953, 0.1351, 0.5966], ["O", 0.3937, 0.9073, 0.7545], ["Pr", 0.8643, 0.7514, 0.8758], ["O", 0.7912, 0.1254, 0.9668], ["Pr", 0.3218, 0.5033, 0.932], ["Pr", 0.6011, 0.5252, 0.6949], ["N", 0.7557, 0.4343, 0.7117], ["O", 0.5026, 0.5075, 0.9645], ["N", 0.375, 0.565, 0.658], ["Pr", 0.1984, 0.5978, 0.626], ["La", 0.3365, 0.3307, 0.6313], ["La", 0.19, 0.0486, 0.7681], ["O", 0.6887, 0.3149, 0.9676], ["O", 0.4952, 0.0528, 0.6827], ["O", 0.7221, 0.9958, 0.7188], ["N", 0.1556, 0.3158, 0.9591], ["Pr", 0.9856, 0.6727, 0.7108], ["O", 0.0083, 0.5243, 0.9652], ["O", 0.9377, 0.9675, 0.7699], ["N", 0.3915, 0.6924, 0.5999], ["Pr", 0.1828, 0.4203, 0.8218], ["Pr", 0.7926, 0.8097, 0.9409], ["Pr", 0.9453, 0.1653, 0.6292], ["O", 0.4212, 0.1374, 0.8586], ["O", 0.9485, 0.2612, 0.8426]]}, "definitions": "The barrier for holes is the channel's valence edge less the insulator's, and that for electrons is the insulator's conduction edge less the channel's. By our own rule, the glass's valence edge passes over one filled level for every 20 anions, which in oxides usually puts it 0.2 to 0.7 eV under the highest, and with nitrogen can put it further. Its conduction edge passes over up to as many empty levels that are spread over fewer than ten atoms.", "run_times": ["r²SCAN and HSE06 on the channel's crystal in our DFT code (8 atoms): 8 s on 16 vCPUs (Intel Xeon).", "melt, quench and vibrations of the glass with PET-MAD, 6 runs (90 atoms): 618 to 2,422 s each on 4 vCPUs (AMD EPYC, Intel Xeon).", "r²SCAN relaxation of the glass in our DFT code, 6 runs (90 atoms): 426 to 1,039 s each on 16 vCPUs (Intel Xeon).", "levels of the glass in our DFT code, once with HSE06 and twice with dielectric-dependent PBE0, 6 runs (90 atoms): 264 to 1,221 s each on 16 vCPUs (AMD EPYC, Intel Xeon).", "melt and quench of the insulator on the channel with PET-MAD, 10 runs (266 atoms): 526 to 1,478 s each on 16 vCPUs (AMD EPYC, Intel Xeon).", "r²SCAN relaxation of the stack in our DFT code, 10 runs (362 atoms): 321 to 857 s each on 16 vCPUs (AMD EPYC, Intel Xeon)."]}